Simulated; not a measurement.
{"formula": "La2Zn2SbAsO2", "space_group": "P4mm", "property": "effective masses", "method": {"name": "r²SCAN without spin–orbit coupling or phonons, as the bare bands' conductivity masses, averaged over each edge's carriers at 300 K", "program": "The DFT code and BoltzTraP2 26.3.1", "known_error": "In our tests against HSE06 with spin–orbit coupling, r²SCAN's mean masses were 8% off for the electrons of 12 semiconductors and 13% off for the holes of nine, which were mostly too light."}, "notes": ["A carrier's mass is the harmonic mean over directions.", "The distance to the next band is the least at one k-point, among the states within 0.1 eV of the edge.", "Spin–orbit coupling on its heavy atoms can change the masses markedly.", "The remaining notes are on the crystal's structure and ground state.", "The ground state's two gaps alone don't show whether spin–orbit coupling has inverted the bands.", "With spin–orbit coupling a gap in r²SCAN is usually too narrow, unless the bands are inverted, so it needn't be nearer the real one than the gap without."], "caution": "The crystal's structure or ground state is in some doubt; see the notes after the results.", "values": {"electron_mass_mₑ": 0.22, "electron_masses_by_direction_mₑ": {"in the ab plane": 0.15, "along c": 1.6}, "electron_density_of_states_mass_mₑ": 0.32, "effective_density_of_conduction_states_at_300_K_per_cm3": 4.5e+18, "conduction_bottom_at": "Γ", "distance_to_the_next_conduction_band_eV": 0.79, "hole_mass_mₑ": 0.37, "hole_masses_by_direction_mₑ": {"in the ab plane": 0.26, "along c": 2.1}, "hole_density_of_states_mass_mₑ": 1.8, "effective_density_of_valence_states_at_300_K_per_cm3": 5.9e+19, "valence_top_at": "Γ", "distance_to_the_next_valence_band_eV": 0.0}, "structure": {"cell": {"a": 4.158, "c": 9.367}, "sites": [["La", "1a", 0, 0, 0], ["La", "1b", 0.5, 0.5, 0.2537], ["Zn", "2c", 0.5, 0, 0.6485], ["Sb", "1a", 0, 0, 0.4647], ["As", "1b", 0.5, 0.5, 0.8113], ["O", "2c", 0.5, 0, 0.1279]], "relaxed_in": "r²SCAN", "starting_structure": "a calculated one from the Open Quantum Materials Database"}, "ground_state": {"method": "r²SCAN", "program": "dft", "energy_above_hull_meV_per_atom": 7, "magnetic_order": "none"}, "notes_on_the_results": {"notes": ["Two bands meet at the valence top.", "The remaining notes are on the crystal's structure and ground state.", "In r²SCAN, a gap as narrow as this crystal's is often half the real one, or less."]}, "run_times": {"this_property": ["r²SCAN single point with band energies, 3 runs (8 atoms, 128 k-points): from 10 s (bands at 1 k-point) to 30 s (bands at 120 k-points) on 4 vCPUs (AMD EPYC), summing to 56 s.", "r²SCAN single point with band energies, 4 runs (8 atoms, 128 k-points): from 12 s (bands at 250 k-points) to 16 s (bands at 320 k-points) on 16 vCPUs (AMD EPYC), summing to 54 s.", "BoltzTraP2, band interpolation and Boltzmann transport (8 atoms, 3 bands, 633 irreducible k-points): 16 s on 4 vCPUs (Intel Xeon).", "Together these used 19 vCPU-minutes."]}}